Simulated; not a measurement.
{"step": "SiCl3I* → SiCl3* + I*", "face": "MnP-type RhSi(011)", "about": "Part of a network of reactions for the thermal atomic layer deposition of RhSi on itself. The slab was cut from the crystal at rev-vdW-DF2's lattice (a = 5.570, b = 3.107, c = 6.393 Å), and is 7.0 Å thick, with its lowest 50% of atoms held and Si outermost. In rev-vdW-DF2 it had the lowest surface energy of 38 endings of 9 low-index faces that aren't polar, each in its smallest cell, at chemical potentials midway between those of the film's equilibria with its two neighbouring solids. In rev-vdW-DF2's tests of this slab with Cl, CO and an adatom, a finer k-mesh than the energies' moved an energy of adsorption by up to 0.02 eV (1.2%), and more held layers by 0.05 eV (3.8%), where the percentages are of those energies' mean size. The film is taken to be this form of the crystal, though it may grow in another, or be amorphous.", "method": "Plane-wave PAW DFT in our DFT code. rev-vdW-DF2 made the structures and vibrations, from starts that learned potentials proposed, and r²SCAN+rVV10, optB88-vdW and RPBE are single points on those structures. optB88-vdW is close kin to rev-vdW-DF2, so their agreement shows little, and RPBE has no dispersion, so it binds large fragments too weakly. A star marks what is adsorbed. Each fragment is alone in its cell on a clean face, where a film that grows is crowded and rough. Energies are electronic, with no zero-point energy unless they say so. The slab is Rh48Si48, with its lowest 48 atoms held, in a cell of 1.58 nm² by 25 Å, with a dipole correction. Its k-mesh is 2×2 shifted for structures and 2×2 shifted for energies, which are extrapolated from a Gaussian smearing of 0.2 eV. Each energy had a search for lower electronic states. rev-vdW-DF2's also tested for a magnet, and the other methods have spin only where it found one. Wavenumbers are with the slab held still, so by the reduced mass the stretch of a bond to one of its atoms is too low, by up to about half where that atom is much the lighter. Reactants and products are each at their lowest found, and apart, from runs that aren't among those timed here. For a metal complex that any cycle doses, a whole silane, H2, O2, O3 and N2O, that is only among the forms in which it lands from the gas. Free molecules and solids were relaxed in rev-vdW-DF2 too, in cells and meshes of their own, and each method has one cutoff for them and the slab. Atoms count as bonded within 1.22 times the sum of their covalent radii plus 0.1 Å, and hollows of different stacking aren't told apart.", "search": "The learned potential PET-MAD began 18 scans and 40 guesses with the bonds half made, and refined the lowest, which it also tried at 24 other places. Another learned potential climbed from 32 copies of the lowest tops. DFT tried 2 of the lowest paths, and a lower one may exist. Moves between sites and conformers are taken to be faster than the step. One calculator jumped between all these structures, which is the likely cause of any warning on its trajectory's energy.", "known_errors": ["Against 15 barriers of small molecules on Ru, Rh, Ir and NiAl, derived from measurements (three are those of functionals that match molecular beams, one of them RPBE), the mean absolute error was 0.41 eV (46% of the mean size) in rev-vdW-DF2, 0.50 (55%) in r²SCAN+rVV10, 0.35 (39%) in optB88-vdW and 0.16 (18%) in RPBE. On average rev-vdW-DF2 put the 7 from the gas 0.56 eV (77%) too low, the 5 splittings on the surface 0.29 eV (31%) too low and the 3 recombinations 0.28 eV (22%) too high. In rev-vdW-DF2, 29 differences between them of over 0.2 eV (0.87 on average) were 58% off, and 86% had the right sign. So rev-vdW-DF2 missed our pass mark (0.2 eV and 25%, with differences under 50% off and 85% right in sign). RPBE met it. Trends between faces are barely tested. No measured case had a halogen, a precursor or a large ligand, or was on Mo or a silicide.", "A random 162 steps were searched again on PET-MAD alone, about three times as hard and from another seed. In rev-vdW-DF2 its top was over 0.1 eV lower (about 14% of a typical barrier) in 24, and that much higher in 11. Only 10 of the lower ones were converged saddles that lead to the products, and those were at most 0.5 eV lower.", "As a test of the program alone, VASP made r²SCAN+rVV10 single points on the same structures for 1099 steps of smaller fragments without spin. Its barriers differed from our DFT code's by a mean 0.004 eV (0.6% of their mean size), and by at most 0.03."], "outcome": "On the lowest proposed path DFT couldn't converge this step's saddle, so the barrier is only an estimate, which may be too high or too low. The top is no stationary point: DFT relaxed it with its reacting coordinates held where PET-MAD's path was highest, and with springs on any other bond within the adsorbate that was about to part. ", "reaction_energy_eV": {"rev-vdW-DF2": -1.38, "r²SCAN+rVV10": -1.44, "optB88-vdW": -1.32, "RPBE": -0.79, "range": "0.65 eV, 53% of their mean size (0.12 eV without RPBE)", "signs": "agree"}, "in_rev-vdW-DF2": {"apart": {"SiCl3I*": "I to 1 Rh", "SiCl3*": "Si to 1 Rh", "I*": "I to 2 Rh and 1 Si"}, "at_the_top": {"bonds_to_the_slab_Å": {"Cl1–Si(s)": [2.38], "I5–Rh(s)": [2.77, 2.89]}, "own_bonds_Å": {"Cl1–Si2": 2.3, "Si2–Cl3": 2.1, "Si2–Cl4": 2.14, "Si2–I5": 2.81}, "bader_charge_e": -0.47, "bader_charges_e": {"Cl1": -0.68, "Si2": 1.71, "Cl3": -0.7, "Cl4": -0.7, "I5": -0.1}, "work_function_eV": {"clean": 4.84, "with_it": 4.99}, "d_band_centre_of_the_bonded_atoms_when_clean_eV": -2.06, "largest_move_of_a_slab_atom_Å": 0.13, "wavenumbers_cm-1": "41i 29 40 54 60 74 89 101 104 143 162 187 304 409 489", "structure_Å": "Cl1 0.00 0.00 2.49; Si2 -0.38 2.03 3.49; Cl3 -0.02 1.49 5.48; Cl4 1.38 3.10 2.92; I5 -2.30 3.22 1.80; Si(s) -0.25 0.20 0.13; Rh(s) -3.02 4.36 -0.75; Rh(s) -0.98 2.40 -0.48"}}, "notes": ["SiCl3I* is taken as it lands from the gas, with no full bond from its Si to the slab. A form with one may be much lower, and may be the one in which it lands on another face.", "In RPBE the reactant lies above the free molecule at this structure, so that method's rates here mean little."], "run_times": ["a search for a fragment's poses with the learned potential PET-MAD (101 atoms): 837 s on 16 vCPUs (Intel Xeon).", "a search for a step's saddles with the learned potential PET-MAD (101 atoms): 1,179 s on 16 vCPUs (AMD EPYC).", "rev-vdW-DF2 search for a saddle and its ends in our DFT code, with the learned potential PET-MAD choosing the steps (101 atoms): 8,184 s on 16 vCPUs (Intel Xeon).", "rev-vdW-DF2 relaxation of a slab in our DFT code (96 atoms): 34 s on 16 vCPUs (AMD EPYC).", "rev-vdW-DF2 single point on a slab in our DFT code, with a search for lower electronic states, 3 runs (96 to 101 atoms): 30 to 587 s each on 16 vCPUs (AMD EPYC, Intel Xeon).", "r²SCAN+rVV10 single point on a slab in our DFT code, with a search for lower electronic states, 2 runs (96 to 101 atoms): 132 to 138 s each on 16 vCPUs (AMD EPYC).", "optB88-vdW single point on a slab in our DFT code, with a search for lower electronic states, 2 runs (96 to 101 atoms): 26 to 38 s each on 16 vCPUs (AMD EPYC).", "RPBE single point on a slab in our DFT code, with a search for lower electronic states, 2 runs (96 to 101 atoms): 19 to 34 s each on 16 vCPUs (AMD EPYC, Intel Xeon).", "searches for saddles and their ends with a learned potential, and not DFT (101 atoms): 9 s on one shared H100.", "rev-vdW-DF2 force constants of an adsorbate by finite differences in our DFT code (101 atoms): 547 s on 16 vCPUs (AMD EPYC)."]}